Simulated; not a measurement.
{"series": "Ions by the loss of NH2 from AlH₃₋ₙ(NH2)ₙ, in the gas", "what_changes": "the number of H ligands that NH2 replaces, n", "about": "These values are gathered from the members' own records, and the series may have further members that aren't given here. A pair of members is compared in the methods that have both. The methods disagree on it if two put it in opposite orders, each by more than any stated margin, and it's otherwise too close to tell if one is within that margin. Signs are counted likewise. A percentage is null where the mean size is within the margin. Agreement between methods doesn't show that they're right.", "quantities": [{"quantity": "the threshold at 0 K of dissociative attachment, with the electron on what is lost, in eV", "methods_and_checks": ["A threshold is the least energy that an electron has to bring for the parts at rest, with no barrier or resonance calculated, and a negative one means that the step gives out energy. Single points in PySCF, in a triple-zeta basis with diffuse functions (quadruple zeta for CCSD(T)), on ωB97X-D3(BJ) structures, with a shared spin–orbit shift and, unless the value is vertical, zero-point energy. A member may never have been made. Each ion has the lowest form that any start reached. Other isomers weren't searched for, and may lie lower. Thresholds of attachment aren't checked against measurements."], "members": [{"member": "e⁻ + AlH2(NH2) → AlH2 + NH2⁻", "ωB97M-V": 4.06, "PBE0-D3(BJ)": 3.91, "r²SCAN-D4": 3.88, "B2GP-PLYP-D3(BJ)": 3.98, "CCSD(T)": 3.95}, {"member": "e⁻ + AlH(NH2)2 → AlH(NH2) + NH2⁻", "ωB97M-V": 4.02, "PBE0-D3(BJ)": 3.85, "r²SCAN-D4": 3.8, "B2GP-PLYP-D3(BJ)": 3.92, "CCSD(T)": 3.89}, {"member": "e⁻ + Al(NH2)3 → Al(NH2)2 + NH2⁻", "ωB97M-V": 4.03, "PBE0-D3(BJ)": 3.84, "r²SCAN-D4": 3.79, "B2GP-PLYP-D3(BJ)": 3.9, "CCSD(T)": 3.88}], "agreement": {"margin": 0.05, "all methods": {"on_each_member's_sign": {"agree": 3, "disagree": 0}, "on_each_pair's_order": {"agree": 0, "disagree": 0, "too_close_to_tell": 3}}, "PBE0-D3(BJ) against ωB97M-V": {"on_each_member's_sign": {"agree": 3, "disagree": 0}, "on_each_pair's_order": {"agree": 0, "disagree": 0, "too_close_to_tell": 3}, "mean_difference": -0.17, "mean_absolute_difference_as_percent_of_the_mean_size": 4.2, "mean_absolute_difference_in_changes_between_members_as_percent_of_their_mean_size": null}, "r²SCAN-D4 against ωB97M-V": {"on_each_member's_sign": {"agree": 3, "disagree": 0}, "on_each_pair's_order": {"agree": 0, "disagree": 0, "too_close_to_tell": 3}, "mean_difference": -0.213, "mean_absolute_difference_as_percent_of_the_mean_size": 5.3, "mean_absolute_difference_in_changes_between_members_as_percent_of_their_mean_size": null}, "B2GP-PLYP-D3(BJ) against ωB97M-V": {"on_each_member's_sign": {"agree": 3, "disagree": 0}, "on_each_pair's_order": {"agree": 0, "disagree": 0, "too_close_to_tell": 3}, "mean_difference": -0.103, "mean_absolute_difference_as_percent_of_the_mean_size": 2.6, "mean_absolute_difference_in_changes_between_members_as_percent_of_their_mean_size": null}, "CCSD(T) against ωB97M-V": {"on_each_member's_sign": {"agree": 3, "disagree": 0}, "on_each_pair's_order": {"agree": 0, "disagree": 0, "too_close_to_tell": 3}, "mean_difference": -0.13, "mean_absolute_difference_as_percent_of_the_mean_size": 3.2, "mean_absolute_difference_in_changes_between_members_as_percent_of_their_mean_size": null}}}, {"quantity": "the threshold at 0 K of dissociative ionisation, in eV", "methods_and_checks": ["A threshold is the least energy that an electron has to bring for the parts at rest, with no barrier or resonance calculated, and a negative one means that the step gives out energy. Single points in PySCF, in a triple-zeta basis with diffuse functions (quadruple zeta for CCSD(T)), on ωB97X-D3(BJ) structures, with a shared spin–orbit shift and, unless the value is vertical, zero-point energy. A member may never have been made. Each ion has the lowest form that any start reached. Other isomers weren't searched for, and may lie lower. The check that follows covers only the members that are marked as within it. On 16 measured thresholds of dissociative ionisation (of halomethanes, three hydrides and three carbonyls), ωB97M-V is off by a mean of 0.25 eV (2.1%), which passes the limit of 3% that was set beforehand, as do its trends."], "members": [{"member": "e⁻ + AlH2(NH2) → AlH2⁺ + NH2 + 2 e⁻", "ωB97M-V": 11.69, "PBE0-D3(BJ)": 11.67, "r²SCAN-D4": 11.7, "B2GP-PLYP-D3(BJ)": 11.69, "CCSD(T)": 11.77}, {"member": "e⁻ + AlH(NH2)2 → AlH(NH2)⁺ + NH2 + 2 e⁻", "ωB97M-V": 11.39, "PBE0-D3(BJ)": 11.34, "r²SCAN-D4": 11.35, "B2GP-PLYP-D3(BJ)": 11.39, "CCSD(T)": 11.47}, {"member": "e⁻ + Al(NH2)3 → Al(NH2)2⁺ + NH2 + 2 e⁻", "ωB97M-V": 11.17, "PBE0-D3(BJ)": 11.09, "r²SCAN-D4": 11.09, "B2GP-PLYP-D3(BJ)": 11.16, "CCSD(T)": 11.25}], "agreement": {"margin": 0.05, "all methods": {"on_each_member's_sign": {"agree": 3, "disagree": 0}, "on_each_pair's_order": {"agree": 3, "disagree": 0}}, "PBE0-D3(BJ) against ωB97M-V": {"on_each_member's_sign": {"agree": 3, "disagree": 0}, "on_each_pair's_order": {"agree": 3, "disagree": 0}, "mean_difference": -0.05, "mean_absolute_difference_as_percent_of_the_mean_size": 0.4, "mean_absolute_difference_in_changes_between_members_as_percent_of_their_mean_size": 11.5}, "r²SCAN-D4 against ωB97M-V": {"on_each_member's_sign": {"agree": 3, "disagree": 0}, "on_each_pair's_order": {"agree": 3, "disagree": 0}, "mean_difference": -0.0367, "mean_absolute_difference_as_percent_of_the_mean_size": 0.4, "mean_absolute_difference_in_changes_between_members_as_percent_of_their_mean_size": 17.3}, "B2GP-PLYP-D3(BJ) against ωB97M-V": {"on_each_member's_sign": {"agree": 3, "disagree": 0}, "on_each_pair's_order": {"agree": 3, "disagree": 0}, "mean_difference": -0.00333, "mean_absolute_difference_as_percent_of_the_mean_size": 0.0, "mean_absolute_difference_in_changes_between_members_as_percent_of_their_mean_size": 1.9}, "CCSD(T) against ωB97M-V": {"on_each_member's_sign": {"agree": 3, "disagree": 0}, "on_each_pair's_order": {"agree": 3, "disagree": 0}, "mean_difference": 0.08, "mean_absolute_difference_as_percent_of_the_mean_size": 0.7, "mean_absolute_difference_in_changes_between_members_as_percent_of_their_mean_size": 0.0}}}, {"quantity": "the threshold at 0 K of dissociative attachment, with the electron on what remains, in eV", "methods_and_checks": ["A threshold is the least energy that an electron has to bring for the parts at rest, with no barrier or resonance calculated, and a negative one means that the step gives out energy. Single points in PySCF, in a triple-zeta basis with diffuse functions (quadruple zeta for CCSD(T)), on ωB97X-D3(BJ) structures, with a shared spin–orbit shift and, unless the value is vertical, zero-point energy. A member may never have been made. Each ion has the lowest form that any start reached. Other isomers weren't searched for, and may lie lower. Thresholds of attachment aren't checked against measurements."], "members": [{"member": "e⁻ + AlH2(NH2) → AlH2⁻ + NH2", "ωB97M-V": 3.62, "PBE0-D3(BJ)": 3.46, "r²SCAN-D4": 3.48, "B2GP-PLYP-D3(BJ)": 3.7, "CCSD(T)": 3.56}, {"member": "e⁻ + AlH(NH2)2 → AlH(NH2)⁻ + NH2", "ωB97M-V": 3.67, "PBE0-D3(BJ)": 3.52, "r²SCAN-D4": 3.54, "B2GP-PLYP-D3(BJ)": 3.72, "CCSD(T)": 3.61}, {"member": "e⁻ + Al(NH2)3 → Al(NH2)2⁻ + NH2", "ωB97M-V": 3.58, "PBE0-D3(BJ)": 3.44, "r²SCAN-D4": 3.45, "B2GP-PLYP-D3(BJ)": 3.6, "CCSD(T)": 3.51}], "agreement": {"margin": 0.05, "all methods": {"on_each_member's_sign": {"agree": 3, "disagree": 0}, "on_each_pair's_order": {"agree": 1, "disagree": 0, "too_close_to_tell": 2}}, "PBE0-D3(BJ) against ωB97M-V": {"on_each_member's_sign": {"agree": 3, "disagree": 0}, "on_each_pair's_order": {"agree": 1, "disagree": 0, "too_close_to_tell": 2}, "mean_difference": -0.15, "mean_absolute_difference_as_percent_of_the_mean_size": 4.1, "mean_absolute_difference_in_changes_between_members_as_percent_of_their_mean_size": 22.2}, "r²SCAN-D4 against ωB97M-V": {"on_each_member's_sign": {"agree": 3, "disagree": 0}, "on_each_pair's_order": {"agree": 1, "disagree": 0, "too_close_to_tell": 2}, "mean_difference": -0.133, "mean_absolute_difference_as_percent_of_the_mean_size": 3.7, "mean_absolute_difference_in_changes_between_members_as_percent_of_their_mean_size": 11.1}, "B2GP-PLYP-D3(BJ) against ωB97M-V": {"on_each_member's_sign": {"agree": 3, "disagree": 0}, "on_each_pair's_order": {"agree": 1, "disagree": 0, "too_close_to_tell": 2}, "mean_difference": 0.05, "mean_absolute_difference_as_percent_of_the_mean_size": 1.4, "mean_absolute_difference_in_changes_between_members_as_percent_of_their_mean_size": 66.7}, "CCSD(T) against ωB97M-V": {"on_each_member's_sign": {"agree": 3, "disagree": 0}, "on_each_pair's_order": {"agree": 1, "disagree": 0, "too_close_to_tell": 2}, "mean_difference": -0.0633, "mean_absolute_difference_as_percent_of_the_mean_size": 1.7, "mean_absolute_difference_in_changes_between_members_as_percent_of_their_mean_size": 11.1}}}]}